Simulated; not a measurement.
{"formula": "CaCr(PO4)2", "space_group": "C2/m", "property": "relaxed structure and formation energy", "method": {"name": "r²SCAN", "program": "dft", "known_error": "On oxides and halides in our tests, it missed measured formation enthalpies by 0.07 eV per atom and volumes by 1% on average. Its competing phases and elements may have used any of our builds. Put on one zero, their energies agreed within 0.13 meV per atom in nine of ten, but about one magnetic run in fifty ended in another state."}, "notes": ["A learned potential took the relaxation's first steps, and DFT finished it. No distortion of lower symmetry was looked for, except any that an order of spins or orbitals brings, so the crystal may be unstable against one.", "The hull is built from a list of measured and predicted phases of these elements, in the same method. Most of those were relaxed by a learned potential and then loosely by DFT, which in a few left the potential's cell as it was.", "In our tests the cohesive energies of 22 transition metals missed by 0.4 eV per atom on average, and a compound carries its elements' errors in proportion.", "A label such as O1 counts that element's sites, in the structure's order.", "Through its 6 O, Ca shares edges with 2 Cr, and corners with 6 P. Through its 6 O, Cr shares edges with 2 Ca, and corners with 6 P. Through its 4 O, P shares corners with 3 Ca and 3 Cr.", "Our list of phases has no other structure of this formula, so none was compared.", "Its gap is called direct or indirect in the zone of the magnetic cell, which is twice as large as the crystal's primitive cell and folds its bands.", "r²SCAN can choose the wrong magnetic order, or give one to a crystal that really has none."], "caution": "Some of these results are doubtful; see the notes after them.", "values": {"formation_energy_eV_per_atom": -2.591, "energy_above_hull_meV_per_atom": 6, "cohesive_energy_eV_per_atom": 5.51, "band_gap_eV": 0.47, "gap_is_direct": false, "least_direct_gap_eV": 0.52, "density_g_per_cm3": 3.34, "volume_Å3_per_atom": 11.67, "magnetic_order": "antiferromagnetic", "kind_of_order_is_decided_in_this_method": true, "net_moment_μB_per_formula_unit": 0.0, "dimensions_of_bonding": 3, "is_polar": false, "nearest_neighbours_Å": {"P–O": 1.5, "Cr–O": 1.83, "Ca–O": 2.37}, "neighbours": {"Ca": "6 O (2 at 2.37 and 4 at 2.46 Å) [4 more O at 3.09 Å]", "Cr": "6 O (2 at 1.83 and 4 at 1.94 Å) [CrO₆ octahedron, angles 85 to 95°]", "P": "4 O (1 at 1.50 and 3 at 1.55 Å)", "O1": "1 P at 1.55 Å and 1 Cr at 1.83 Å (P–O–Cr 139°)", "O2": "1 P at 1.50 Å and 1 Ca at 2.37 Å", "O3": "1 P at 1.55 Å, 1 Cr at 1.94 Å (P–O–Cr 134°) and 1 Ca at 2.46 Å"}, "shortest_distances_of_other_pairs_Å": {"Ca–Cr": 3.49}, "lowest_mixture_of_other_formulas": [{"formula": "Ca2P2O7", "space_group": "P4_1", "share_of_atoms": 0.458, "formation_energy_eV_per_atom": -3.003}, {"formula": "Cr2P4O13", "space_group": "P2_1/c", "share_of_atoms": 0.36, "formation_energy_eV_per_atom": -2.378, "structure_is_from": "the Materials Project"}, {"formula": "Cr5O12", "space_group": "Pbcn", "share_of_atoms": 0.129, "formation_energy_eV_per_atom": -1.969, "structure_is_from": "the Materials Project"}, {"formula": "CrO(PO4)", "space_group": "P4/n", "share_of_atoms": 0.053, "formation_energy_eV_per_atom": -2.102, "structure_is_from": "the Materials Project"}], "energy_above_that_mixture_meV_per_atom": 6}, "structure": {"cell": {"a": 7.752, "b": 5.182, "c": 6.984, "beta": 93.04}, "sites": [["Ca", "2a", 0, 0, 0], ["Cr", "2c", 0, 0, 0.5], ["P", "4i", 0.3663, 0, 0.7224], ["O", "4i", 0.2339, 0, 0.5476], ["O", "4i", 0.2921, 0, 0.9164], ["O", "8j", 0.0221, 0.2538, 0.2977]], "relaxed_in": "r²SCAN", "before_relaxation": {"source": "a calculated one from the Alexandria database", "space_group": "C2/m", "cell": {"a": 7.925, "b": 5.246, "c": 7.1, "beta": 92.18}, "sites": [["Ca", "2a", 0, 0, 0], ["Cr", "2c", 0, 0, 0.5], ["P", "4i", 0.3618, 0, 0.723], ["O", "4i", 0.2337, 0, 0.5499], ["O", "4i", 0.2856, 0, 0.9151], ["O", "8j", 0.0276, 0.2548, 0.296]]}}, "notes_on_the_results": {"notes": ["In r²SCAN+U the crystal comes out ferromagnetic instead.", "The formation energy is relative to fcc Ca, antiferromagnetic bcc Cr, black P (measured enthalpies usually start from red P or else from white P, which lies higher) and O₂ molecules.", "The relaxed crystal is itself among the listed phases, one from Alexandria.", "Without a U, the gap in r²SCAN of a compound with moments on an open d shell can be several times too narrow."]}, "run_times": {"relaxation_and_ground_state": ["The learned potential PET-OMat, first guess at the structure, which DFT may not use (12 atoms): 18 s on 4 vCPUs (AMD EPYC).", "r²SCAN single point, 6 runs (12 atoms): from 6 s (60 k-points, spin-polarised) to 19 s (144 k-points, spin-polarised, light settings) on 4 vCPUs (Intel Xeon), summing to 73 s.", "r²SCAN single point, 19 runs (spin-polarised): from 6 s (24 atoms, 72 k-points, light settings) to 47 s (48 atoms, 60 k-points, light settings) on 16 vCPUs, summing to 4.5 min.", "r²SCAN relaxation, 2 runs (spin-polarised, 6 steps): 17 s (12 atoms, 288 k-points) and 29 s (24 atoms, 96 k-points) on 16 vCPUs.", "r²SCAN single point with band energies, 2 runs (24 atoms, 144 k-points, spin-polarised): 23 s (bands at 30 k-points) and 91 s (bands at 221 k-points) on 16 vCPUs (Intel Xeon).", "Together these used 2.0 vCPU-hours."]}}